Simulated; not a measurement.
{"material": "amorphous Lu₀.₈B₀.₂O₁.₅ on GaN", "family": "amorphous insulators on GaN and silicon carbide", "design": {"channel": "GaN", "host": "Lu", "guest": "B", "share": 0.2, "nitrogen": 0}, "what": "one cell of amorphous Lu₀.₈B₀.₂O₁.₅", "formula": "Lu32B8O60", "method": "Quenched from the melt with the learned potential PET-MAD, which also gave the vibrations, and relaxed with its cell in r²SCAN (our DFT code). The gap with vibrations is from one snapshot, so its difference from the gap at rest is noisy. A gap is at Γ. It passes over one filled level for every 20 anions, and up to as many empty ones that are spread over fewer than ten atoms. The optical permittivity is from r²SCAN in VASP.", "check_against_measurements": {"summary": "Barriers for holes were compared with 18 photoemission values from three groups, mostly of simple oxides on GaN. A change of insulator within one group's values was 0.63 eV off, against 1.03 eV for predicting no change, but among the metal oxides alone it was hardly better than predicting no change. Barriers for electrons failed the same check (1.6 eV off, no better than no change), and oxynitrides, the interface's own dipole and the other properties are unchecked.", "properties": {"barrier for holes": {"bar": "missed, with an error in a change of 0.63 eV, where 0.5 was allowed and predicting no change gives 1.03", "least_change_taken_as_resolved": "0.65 eV"}}, "failed": {"barrier for electrons": "an error in a change of 1.63 eV, against a bar of 0.50 and 1.60 for predicting no change"}}, "known_limit": "Against 12 measured cases on GaN and SiC, ten of this method's conduction edges were within about 0.8 eV, as often high as low. MgO's was about 3 eV too low, and that of an oxide of Al and Ti 1.5 eV too high. So a change in the barrier for electrons between insulators was no better than predicting none.", "caveats": ["By our own rule, a cell is partly crystallised if its cations' strongest Bragg peak is over half a perfect crystal's. Glassy ones have 0.15 to 0.4 of it, and some lie between.", "The hybrid's gaps of these glasses can miss those of real films by about 2 eV either way. Silica's is 9.9 eV against a measured 8.9 (Afanas'ev and Stesmans, 2000), and MgO's barriers on GaN are 2.3 eV for holes and 0.1 for electrons, against a measured 1.2 and 2.8 (Supardan and colleagues, 2019)."], "quench_ps": 13.8, "partly_crystallised": false, "density_g_cm3": 8.414, "optical_permittivity_zz": 3.442, "gap_ev": {"r2scan": 4.234, "hse06": 5.377, "dielectric_dependent_pbe0": 6.494, "dielectric_dependent_pbe0_with_vibrations": 6.319}, "cations": {"B": {"anions_around": 3.0, "median_bond_angstrom": 1.379}, "Lu": {"anions_around": 6.344, "median_bond_angstrom": 2.245}}, "largest_force_left_ev_angstrom": 0.027, "structure_from_learned_potential": {"lattice_angstrom": [[10.939, 0.0, 0.0], [0.0, 10.939, 0.0], [0.0, 0.0, 10.939]], "sites_fractional": [["O", 0.5019, 0.2394, 0.9049], ["Lu", 0.8131, 0.7838, 0.9272], ["Lu", 0.0633, 0.823, 0.7695], ["O", 0.5794, 0.1582, 0.3827], ["B", 0.4029, 0.0233, 0.1487], ["O", 0.0643, 0.2527, 0.8048], ["Lu", 0.569, 0.9688, 0.464], ["B", 0.1364, 0.8711, 0.2932], ["O", 0.8811, 0.3432, 0.0065], ["Lu", 0.7493, 0.2798, 0.654], ["Lu", 0.3029, 0.8911, 0.9144], ["O", 0.0248, 0.4651, 0.7531], ["O", 0.9708, 0.8959, 0.9423], ["O", 0.6155, 0.0871, 0.6282], ["O", 0.0784, 0.9805, 0.313], ["Lu", 0.0018, 0.5851, 0.5807], ["O", 0.8469, 0.4407, 0.5911], ["O", 0.3324, 0.0941, 0.2217], ["Lu", 0.2766, 0.5992, 0.7708], ["O", 0.701, 0.6034, 0.2596], ["O", 0.9126, 0.6935, 0.7287], ["Lu", 0.5683, 0.9251, 0.7728], ["O", 0.2286, 0.2331, 0.0328], ["O", 0.843, 0.6575, 0.4665], ["O", 0.5111, 0.8507, 0.6064], ["O", 0.7952, 0.1509, 0.7905], ["O", 0.7596, 0.8863, 0.754], ["O", 0.5961, 0.3573, 0.5714], ["O", 0.8444, 0.1819, 0.5045], ["Lu", 0.3162, 0.8419, 0.5624], ["Lu", 0.3525, 0.364, 0.9526], ["Lu", 0.8183, 0.4598, 0.1526], ["O", 0.3536, 0.2884, 0.401], ["O", 0.2918, 0.5779, 0.249], ["O", 0.372, 0.9052, 0.1118], ["O", 0.8313, 0.3714, 0.3342], ["Lu", 0.7064, 0.2416, 0.9668], ["O", 0.0025, 0.5019, 0.1818], ["Lu", 0.8252, 0.0233, 0.6251], ["Lu", 0.9983, 0.3135, 0.4564], ["O", 0.9102, 0.6188, 0.9794], ["O", 0.5123, 0.0783, 0.1189], ["O", 0.1786, 0.7278, 0.9086], ["Lu", 0.6607, 0.9503, 0.1204], ["B", 0.5039, 0.6079, 0.4686], ["O", 0.7941, 0.0677, 0.027], ["Lu", 0.7591, 0.1865, 0.3182], ["Lu", 0.4628, 0.2104, 0.5495], ["B", 0.1593, 0.1346, 0.0066], ["O", 0.5799, 0.8547, 0.2984], ["Lu", 0.7428, 0.7354, 0.629], ["Lu", 0.4759, 0.2467, 0.2371], ["O", 0.2349, 0.9225, 0.7218], ["Lu", 0.0776, 0.6457, 0.0747], ["O", 0.4093, 0.6896, 0.4528], ["O", 0.6803, 0.6346, 0.7998], ["Lu", 0.947, 0.0903, 0.8872], ["Lu", 0.8501, 0.5066, 0.8358], ["O", 0.5173, 0.6636, 0.1423], ["O", 0.3667, 0.0309, 0.4966], ["O", 0.7991, 0.0016, 0.2708], ["O", 0.4192, 0.7651, 0.8238], ["Lu", 0.5408, 0.6672, 0.9415], ["Lu", 0.3967, 0.7567, 0.264], ["O", 0.3947, 0.4076, 0.1483], ["O", 0.1632, 0.7001, 0.6358], ["B", 0.1004, 0.3726, 0.7919], ["O", 0.666, 0.2851, 0.1625], ["Lu", 0.2127, 0.1232, 0.3754], ["B", 0.6258, 0.6043, 0.157], ["Lu", 0.5526, 0.491, 0.7102], ["B", 0.4392, 0.1568, 0.8334], ["Lu", 0.952, 0.9613, 0.1463], ["Lu", 0.1797, 0.1138, 0.7062], ["O", 0.7518, 0.8894, 0.4996], ["O", 0.2174, 0.4891, 0.064], ["O", 0.3712, 0.199, 0.7347], ["O", 0.6691, 0.5492, 0.0527], ["Lu", 0.7723, 0.7909, 0.3271], ["O", 0.0822, 0.2531, 0.2937], ["O", 0.0013, 0.006, 0.7109], ["Lu", 0.0698, 0.331, 0.1206], ["O", 0.4382, 0.0359, 0.8636], ["O", 0.8139, 0.813, 0.1316], ["O", 0.236, 0.8369, 0.3617], ["O", 0.6972, 0.383, 0.814], ["B", 0.3034, 0.4942, 0.158], ["O", 0.2167, 0.4099, 0.8198], ["O", 0.1808, 0.0533, 0.9157], ["O", 0.1292, 0.1881, 0.5387], ["O", 0.5988, 0.6195, 0.5537], ["Lu", 0.7185, 0.4918, 0.4402], ["O", 0.0463, 0.1274, 0.0652], ["O", 0.0889, 0.8037, 0.1955], ["Lu", 0.3042, 0.4777, 0.4391], ["O", 0.5116, 0.5112, 0.3916], ["O", 0.3734, 0.5081, 0.6219], ["O", 0.1137, 0.4692, 0.4773], ["O", 0.6248, 0.8459, 0.9586], ["O", 0.4373, 0.5178, 0.87]]}, "structure_after_r2scan": {"lattice_angstrom": [[10.84, -0.174, -0.158], [-0.174, 11.028, 0.233], [-0.158, 0.233, 10.98]], "sites_fractional": [["O", 0.5022, 0.2443, 0.9006], ["Lu", 0.8106, 0.7817, 0.9384], ["Lu", 0.0609, 0.821, 0.7722], ["O", 0.5805, 0.1595, 0.3805], ["B", 0.3981, 0.0208, 0.1534], ["O", 0.0578, 0.2496, 0.7977], ["Lu", 0.5643, 0.9682, 0.4597], ["B", 0.1391, 0.8655, 0.2942], ["O", 0.8824, 0.3529, 0.0066], ["Lu", 0.7538, 0.2823, 0.6514], ["Lu", 0.306, 0.8921, 0.9136], ["O", 0.0293, 0.4684, 0.763], ["O", 0.9706, 0.8936, 0.9454], ["O", 0.6152, 0.0832, 0.6228], ["O", 0.0813, 0.9721, 0.3155], ["Lu", 0.0008, 0.5847, 0.58], ["O", 0.8591, 0.4347, 0.579], ["O", 0.3296, 0.0873, 0.2261], ["Lu", 0.272, 0.595, 0.7709], ["O", 0.7027, 0.607, 0.2611], ["O", 0.9143, 0.6858, 0.7295], ["Lu", 0.5703, 0.9287, 0.7679], ["O", 0.2318, 0.2334, 0.0392], ["O", 0.8412, 0.6629, 0.4711], ["O", 0.5097, 0.85, 0.6062], ["O", 0.7908, 0.148, 0.7883], ["O", 0.7616, 0.8839, 0.7564], ["O", 0.5949, 0.3584, 0.5717], ["O", 0.844, 0.1846, 0.5035], ["Lu", 0.3131, 0.841, 0.5654], ["Lu", 0.3578, 0.3624, 0.9549], ["Lu", 0.8199, 0.4648, 0.1534], ["O", 0.3535, 0.2888, 0.395], ["O", 0.2894, 0.5751, 0.2402], ["O", 0.3667, 0.9047, 0.1153], ["O", 0.8234, 0.3764, 0.3343], ["Lu", 0.7107, 0.242, 0.9646], ["O", 0.0108, 0.4937, 0.1853], ["Lu", 0.8232, 0.0251, 0.6229], ["Lu", 0.998, 0.3187, 0.4507], ["O", 0.9104, 0.6197, 0.9928], ["O", 0.5087, 0.0785, 0.1229], ["O", 0.1774, 0.7281, 0.9128], ["Lu", 0.6555, 0.952, 0.1149], ["B", 0.5027, 0.6117, 0.4734], ["O", 0.7938, 0.0691, 0.0251], ["Lu", 0.7612, 0.1866, 0.3155], ["Lu", 0.4644, 0.2055, 0.5456], ["B", 0.1634, 0.1343, 0.0073], ["O", 0.5764, 0.8551, 0.2993], ["Lu", 0.743, 0.7366, 0.6343], ["Lu", 0.4749, 0.2434, 0.2328], ["O", 0.2335, 0.927, 0.7223], ["Lu", 0.0868, 0.6447, 0.0833], ["O", 0.4065, 0.6897, 0.4564], ["O", 0.6798, 0.6328, 0.8056], ["Lu", 0.9452, 0.0834, 0.8838], ["Lu", 0.8564, 0.5101, 0.8461], ["O", 0.5167, 0.6684, 0.1405], ["O", 0.3626, 0.0301, 0.4938], ["O", 0.8001, 0.004, 0.2692], ["O", 0.4126, 0.7664, 0.8216], ["Lu", 0.5385, 0.6677, 0.9389], ["Lu", 0.397, 0.7523, 0.2643], ["O", 0.3994, 0.4114, 0.1481], ["O", 0.1619, 0.7049, 0.6394], ["B", 0.1001, 0.3683, 0.7921], ["O", 0.6671, 0.2835, 0.1554], ["Lu", 0.2078, 0.1255, 0.3736], ["B", 0.6249, 0.6091, 0.1583], ["Lu", 0.5516, 0.4859, 0.7131], ["B", 0.4432, 0.1573, 0.8304], ["Lu", 0.9525, 0.9619, 0.149], ["Lu", 0.1783, 0.1157, 0.7048], ["O", 0.7493, 0.8924, 0.5007], ["O", 0.2191, 0.4869, 0.056], ["O", 0.3754, 0.1942, 0.7272], ["O", 0.6664, 0.5553, 0.057], ["Lu", 0.7681, 0.7966, 0.3313], ["O", 0.0684, 0.2479, 0.2881], ["O", 0.0002, 0.0054, 0.7118], ["Lu", 0.068, 0.3299, 0.113], ["O", 0.4498, 0.0372, 0.8643], ["O", 0.8084, 0.8172, 0.1361], ["O", 0.2388, 0.8283, 0.3628], ["O", 0.7056, 0.383, 0.8094], ["B", 0.3061, 0.4931, 0.1524], ["O", 0.2212, 0.3984, 0.8175], ["O", 0.1902, 0.0574, 0.9191], ["O", 0.1314, 0.1915, 0.534], ["O", 0.5994, 0.6183, 0.5599], ["Lu", 0.7173, 0.4958, 0.4396], ["O", 0.0471, 0.1243, 0.059], ["O", 0.0886, 0.8028, 0.1962], ["Lu", 0.3048, 0.4753, 0.4396], ["O", 0.5096, 0.5217, 0.3934], ["O", 0.3687, 0.508, 0.6243], ["O", 0.1143, 0.4746, 0.4797], ["O", 0.6224, 0.8482, 0.9565], ["O", 0.4376, 0.5181, 0.8678]]}, "run_times": ["r²SCAN and HSE06 on the channel's crystal in our DFT code (4 atoms): 11 s on 16 vCPUs (Intel Xeon).", "melt, quench and vibrations of the glass with PET-MAD, 6 runs (100 atoms): 1,889 to 2,321 s each on 4 vCPUs (AMD EPYC).", "r²SCAN relaxation of the glass in our DFT code, 6 runs (100 atoms): 210 to 1,220 s each on 16 vCPUs (AMD EPYC, Intel Xeon).", "levels of the glass in our DFT code, once with HSE06 and twice with dielectric-dependent PBE0, 6 runs (100 atoms): 489 to 1,561 s each on 16 vCPUs (Intel Xeon).", "melt and quench of the insulator on the channel with PET-MAD, 10 runs (287 atoms): 916 to 2,690 s each on 16 vCPUs (AMD EPYC, Intel Xeon).", "r²SCAN relaxation of the stack in our DFT code, 10 runs (377 atoms): 403 to 1,045 s each on 16 vCPUs (Intel Xeon)."]}